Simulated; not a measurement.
{"formula": "Lu2WO6", "space_group": "P2_12_12_1", "property": "spin–orbit splittings at the band edges", "method": {"name": "r²SCAN with spin–orbit coupling", "program": "dft", "known_error": "In our tests on 11 semiconductors with no atom heavier than tellurium, r²SCAN's split-off energies were typically 5% under the measured ones (in Carrier and Wei, arXiv:cond-mat/0403409), while its gaps are usually too narrow, and its spin splittings have had only one test against measurement (Sakano et al., arXiv:1205.3005)."}, "notes": ["The bands, and so the gap, were made self-consistent with spin–orbit coupling, with no atom moved.", "r²SCAN puts lutetium's filled 4f level too high, so it may form the valence top here or mix into it, where a real crystal's doesn't.", "Coordinates of k are in the reciprocal axes of the conventional cell.", "The remaining notes are on the crystal's structure and ground state.", "In a wide-gap oxide of Ti, V, Nb, Ta, Mo or W, the gap in r²SCAN is typically 0 to 15% below the measured edge of absorption, by our tests.", "With spin–orbit coupling a gap in r²SCAN is usually too narrow, so it needn't be nearer the real one than the gap without."], "caution": "The crystal's structure or ground state is in some doubt; see the notes after the results.", "values": {"r²SCAN_gap_without_the_coupling_eV": 3.83, "r²SCAN_gap_with_the_coupling_eV": 3.68, "valence_top_at": "near k = (0.04, 0.5, 0)", "conduction_bottom_at": "near k = (0.08, 0.25, 0)", "valence_spin_splitting_meV": 0, "valence_spin_splitting_coefficient_α_eV_Å": 0.06, "conduction_spin_splitting_meV": 57}, "structure": {"cell": {"a": 5.135, "b": 8.94, "c": 9.753}, "sites": [["Lu", "4a", 0.0147, 0.1038, 0.4674], ["Lu", "4a", 0.04, 0.2194, 0.8736], ["W", "4a", 0.0376, 0.4948, 0.3448], ["O", "4a", 0.09, 0.8421, 0.032], ["O", "4a", 0.1778, 0.6381, 0.8182], ["O", "4a", 0.1776, 0.9543, 0.302], ["O", "4a", 0.1975, 0.6412, 0.2345], ["O", "4a", 0.2345, 0.1155, 0.0699], ["O", "4a", 0.2468, 0.5896, 0.4955]], "relaxed_in": "r²SCAN", "starting_structure": "a calculated one from the Alexandria database"}, "ground_state": {"method": "r²SCAN", "program": "dft", "energy_above_hull_meV_per_atom": 25, "magnetic_order": "none"}, "notes_on_the_results": {"notes": ["Without the coupling, neither edge is a threefold level that lies clear of the other bands, so no split-off energy is given.", "Spins at the valence edge: the band's two branches lie within 1 meV of each other. Near the zone-boundary point k = (0, 0.5, 0) they part by 2αk, with a linear coefficient α of 0.06 eV Å along [0 1 0] and next to nothing across it. The spins keep mostly to one axis, along [0 1 0]. Their component along it makes up 100% of their squared length, with each direction of k weighted by its splitting squared. Rashba's pattern makes up 0% of the spins' squared length, with the same weights.", "Spins at the conduction edge: the next level's spin isn't opposed to the edge's. The edge and the nearest level with an opposed spin lie 57 meV apart. The edge is a valley away from the k-points at which time reversal makes them meet, so it has no linear coefficient. Of such points the band comes nearest to the edge at the zone-boundary point k = (0, 0.5, 0), 12 meV higher, near which its branches part by 2αk, with α of 0.12 eV Å along [0 1 0] and next to nothing across it.", "The remaining notes are on the crystal's structure and ground state.", "The crystal lies 25 meV per atom above another structure of this formula, a measured one (COD 7712111) in space group P2/c.", "The ground state's band edges weren't searched for again with spin–orbit coupling, so its gap with that may be too wide."]}, "run_times": {"this_property": ["r²SCAN+SOC single point with band energies (36 atoms, 24 k-points, with a search for the band edges over many further k-points): 4.2 min on 16 vCPUs (AMD EPYC)."]}}